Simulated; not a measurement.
{"formula": "Hg2CdZnS4", "space_group": "I-42m", "property": "point defect", "of": {"defect": "La on Hg's site"}, "method": {"name": "r²SCAN supercell at one k-point, searched from several starting structures in PBEsol, corrected for its size, and set against HSE06's band edges", "program": "VASP 6.6.1, with our DFT code for the band edges and the permittivity, and pydefect 0.10.1 for the correction"}, "notes": ["Charges from +1 to −1 were calculated, in a supercell of 48 atoms whose images lie 10.8 Å apart. There, at one mean-value k-point, away from Γ, VASP relaxed nine defect structures with PBEsol, and then, with r²SCAN, the best at each charge that the defect held. A relaxation stops, often at its first step in the second functional, once it is predicted to gain under 4 meV more in the first or 8 meV in the second, and that gain is counted. One that runs out of steps may have up to 50 meV left. The size correction (after Kumagai and Oba) uses a static permittivity of 12.9 to 16.5 by axis.", "Only the nearest neighbours are listed, so longer bonds may be left out."], "caution": "Some of these results are doubtful; see the notes after them.", "values": {"host_band_gap_eV": 1.37, "stable_charges": [1, 0], "transition_levels": [{"charges": "+1/0", "above_valence_band_eV": 1.36, "below_conduction_band_eV": 0.01, "kind": "shallow donor"}], "formation_energy_with_fermi_level_at_valence_band_top_eV": {"+1": 0.2, "0": 1.56}, "formation_energy_with_fermi_level_in_mid_gap_eV": 0.88, "growth_for_these_energies": {"favours_the_defect": "most", "chemical_potentials_from_elements_at_0_K_eV": {"La": -5.57, "Hg": 0.0}, "in_equilibrium_with": ["the phases into which the crystal would decompose, in its place", "elemental Hg", "solid HgS from the Materials Project", "solid La₂S₃ from the Materials Project"]}}, "structure": {"cell": {"a": 5.783, "c": 11.514}, "sites": [["Hg", "4d", 0, 0.5, 0.25], ["Cd", "2a", 0, 0, 0], ["Zn", "2b", 0, 0, 0.5], ["S", "8i", 0.2349, 0.2349, 0.3835]], "relaxed_in": "r²SCAN", "starting_structure": "a calculated one from the Alexandria database"}, "ground_state": {"method": "r²SCAN", "program": "our DFT code", "energy_above_hull_meV_per_atom": 24, "magnetic_order": "none"}, "repeats": [{"of": "the study of a defect", "report": ["With r²SCAN, our DFT code recomputed the charge states that are stable or nearly so, on VASP's structures, with its own PAW files and elemental energies. The conditions of growth, the permittivity and HSE06's shift of the band edges weren't recomputed. Our DFT code's orbitals weren't examined, so VASP's runs decide which states count, and which of them move with a band edge. VASP's values are in brackets. Counting from the valence-band top, it has (+1/0) shallow, under 0.01 eV from the conduction-band bottom by a hydrogen-like model (shallow, under 0.01 eV from the conduction-band bottom by a hydrogen-like model). The defect's formation energy in mid-gap is 0.91 eV (0.88 eV). A shallow level comes from our DFT code's own mass, but the search for a deeper state wasn't repeated.", "VASP finds no acceptor level, and the states that our DFT code repeated give none. A shallow level is a hydrogen-like estimate from our DFT code's own mass, and the search for a deeper state wasn't repeated."], "run_times": {"this_calculation": ["Our DFT code, r²SCAN single point, 2 runs (48 atoms, 1 k-point): 13 s and 18 s (charged cell) on 4 vCPUs (AMD EPYC).", "pydefect, finite-size charge corrections: 2 s on 4 vCPUs (AMD EPYC).", "Our DFT code, r²SCAN single point with band energies (8 atoms, 5×5×5 k-mesh, bands at 26 k-points): 11 s on 4 vCPUs (AMD EPYC).", "Together these used 2.9 vCPU-minutes."]}}], "notes_on_the_results": {"notes": ["Aligned by the mean electrostatic potential, HSE06's valence-band top lies 0.37 eV below r²SCAN's, and its conduction-band bottom 0.24 eV above r²SCAN's, whose gap is 0.76 eV with the supercell's settings. These values leave out spin–orbit coupling, which hardly changes the ground state's gap. Unless it is said below, a deep level stays put while those edges move, so its depth changes by that edge's shift.", "The level (+1/0) is shallow: no deeper state of its electron was found by a search that began in PBEsol, and a hydrogen-like model with a calculated band mass of 0.12 free-electron masses binds it by under 0.01 eV.", "At a charge of +1, it has 4 S at 2.74 Å, where Hg had 4 S at 2.56 Å.", "These energies put the crystal 24 meV per atom above its competing phases of other formulas, which is within the functional's error, so it is taken as level with them, which narrows the chemical potentials' range or fixes them.", "Where La has a partly filled d or f shell, its levels are less sure, since r²SCAN misplaces such a shell. At a charge of −1 the extra electrons spread widely from each of the search's usual starting structures that settled in PBEsol, whose conduction band lies too low. So three distorted starting structures were relaxed again at a k-point where that band lies 0.68 eV higher. None gave a settled structure with those electrons localised in the gap. A DX centre isn't ruled out.", "The remaining notes are on the crystal's structure and ground state.", "Without spin–orbit coupling, a narrow gap in r²SCAN of a compound of Sb, Te, Hg or Tl can be too wide as well as too narrow."], "on_the_method": {"known_error": "Twenty donors' levels were 0.15 eV from measured ones on average, but the seven deeper than 0.1 eV were 0.4 off and the worst 1.4; formation energies were 0.5 eV off for Schottky and Frenkel pairs, nearly all in halides, and a like calculation of neutral oxygen vacancies was 0.8 eV off."}}, "run_times": {"this_property": ["Our DFT code, HSE06 single point (8 atoms, 75 k-points): 32 s on 16 vCPUs (AMD EPYC).", "Our DFT code, r²SCAN single point with band energies (8 atoms, 5×5×5 k-mesh, bands at 4 k-points): 8 s on 4 vCPUs (AMD EPYC).", "Our DFT code, r²SCAN DFPT Γ-point phonons, permittivity and Born charges with their ground state (8 atoms, 200 k-points, further k-points of its own for the field's response): 52 s on 16 vCPUs (AMD EPYC).", "pydefect, finite-size charge corrections, 8 runs: 2 to 3 s each on 4 vCPUs (AMD EPYC), summing to 23 s.", "Its runs, timed or not, include those on the perfect crystal, and any on an element, but not those behind its hull of competing phases."]}}